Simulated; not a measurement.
{"material": "amorphous Ni₆₃W₂₀B₁₇", "nominal_atomic_percent": {"B": 17.0, "Ni": 63.0, "W": 20.0}, "how_its_cells_were_made": "The learned potential PET-MAD-S 1.6 cooled 6 melts of about 100 atoms (starting temperature 3700 to 4200 K) at 100 to 110 K/ps, with its pressure corrected to DFT's, to 45% of their starting temperature, and then to 300 K in a few ps. VASP, in r²SCAN at one k-point, without spin, then relaxed each glass's atoms and volume at 0 K. So fast a quench leaves more disorder than a real glass has, and the composition may really crystallise or unmix.", "cell": "Number 5 of 6. One cell's values scatter about the glass's.", "atoms_in_the_cell": {"B": 16, "Ni": 62, "W": 20}, "structure": {"method": "A learned potential's quench, relaxed in r²SCAN by VASP.", "cubic_cell_side_angstrom": 10.208, "positions_angstrom": {"B": [[7.41, 5.93, 5.24], [4.96, 3.18, 4.36], [7.24, 3.13, 7.89], [7.3, 4.75, 1.69], [9.09, 6.05, 9.0], [9.18, 3.97, 4.93], [3.28, 3.03, 1.92], [4.15, 3.47, 7.85], [0.88, 2.04, 6.85], [0.7, 9.11, 0.04], [4.48, 9.86, 5.8], [8.12, 1.77, 0.02], [9.94, 8.44, 6.45], [3.37, 5.46, 5.19], [2.27, 0.35, 2.96], [3.89, 4.78, 1.51]], "Ni": [[3.21, 4.34, 3.48], [5.32, 1.35, 5.05], [1.35, 2.51, 2.42], [1.79, 5.5, 6.39], [1.37, 2.26, 4.89], [9.3, 2.7, 3.41], [6.48, 9.44, 5.1], [6.31, 2.15, 9.25], [9.74, 6.04, 5.16], [9.34, 1.95, 5.61], [8.98, 8.14, 9.32], [0.45, 8.36, 4.31], [0.3, 0.46, 3.55], [3.43, 4.73, 9.47], [6.11, 7.26, 4.56], [9.02, 1.06, 1.68], [2.89, 1.33, 6.54], [6.48, 0.59, 1.07], [8.12, 7.55, 6.38], [3.95, 5.39, 7.18], [1.6, 7.84, 6.29], [3.83, 1.81, 8.93], [2.47, 9.79, 4.86], [9.52, 4.22, 1.69], [0.24, 3.89, 6.49], [5.76, 4.52, 8.55], [8.9, 9.75, 5.14], [5.71, 3.22, 6.56], [7.11, 3.1, 4.56], [5.15, 0.83, 7.37], [3.45, 3.5, 5.72], [2.29, 2.77, 0.16], [7.37, 2.82, 1.67], [2.68, 8.97, 10.04], [6.61, 6.58, 2.46], [4.89, 9.88, 9.48], [4.85, 3.15, 0.63], [9.5, 0.28, 9.68], [1.21, 0.49, 1.15], [0.78, 4.42, 3.93], [0.72, 0.11, 6.38], [0.78, 7.11, 0.25], [5.61, 4.34, 2.67], [3.32, 1.87, 3.73], [8.78, 9.71, 7.46], [7.27, 0.12, 9.08], [5.44, 1.94, 2.75], [2.19, 6.75, 8.46], [3.15, 6.65, 0.71], [2.02, 6.54, 4.2], [5.3, 5.07, 4.91], [0.17, 6.52, 2.7], [8.18, 5.09, 3.54], [0.82, 8.82, 8.29], [6.08, 6.32, 6.76], [6.66, 8.95, 2.62], [10.1, 2.53, 0.13], [10.11, 6.62, 7.49], [7.2, 6.55, 8.76], [9.27, 2.23, 8.06], [2.17, 3.28, 7.87], [4.65, 8.43, 1.25]], "W": [[4.45, 9.62, 3.46], [8.07, 4.13, 9.75], [9.46, 8.88, 1.73], [1.49, 0.97, 8.83], [8.26, 4.84, 7.06], [4.54, 7.29, 8.84], [7.57, 0.88, 3.57], [7.34, 1.28, 6.56], [5.64, 5.76, 0.43], [4.01, 7.65, 5.72], [0.63, 4.68, 9.19], [1.98, 8.39, 2.3], [4.15, 6.72, 3.05], [3.2, 9.3, 7.58], [3.77, 0.75, 1.23], [8.6, 6.41, 0.94], [6.26, 8.75, 7.5], [8.39, 7.71, 3.81], [1.63, 4.88, 1.47], [6.81, 8.35, 0.25]]}}, "density": {"method": "The volume that VASP's r²SCAN gave after the learned potential's quench.", "known_error": "Against 31 measured amorphous metals it was 3% high on average, and its root-mean-square error in a change was 9%.", "g_per_cm3": 11.7}, "resistivity": {"method": "Calculated by the Kubo–Greenwood formula, in r²SCAN without spin, by our plane-wave PAW DFT code, at 500 eV on a shifted 3×3×3 mesh. The formula's delta function is broadened to a half-width of 0.1 eV at 1/e of its height. The conductivity is averaged over the axes. The structure is VASP's relaxed one, with no thermal motion, so the temperature enters only by the Fermi function. Spin–orbit coupling, localisation beyond the cell, and a real sample's impurities, voids and surfaces are left out.", "known_error": "It narrowly missed our bar on 93 measured amorphous metals with under 40% of Mn, Fe and Co. It was about 10% low on average, and the root-mean-square error of the logarithm was 26% (32% among films), against 53% for one constant. By a split made afterwards, the 71 that are based on transition metals give 21% against 28%, with 83% of clearly different pairs in the right order, where our bar is 85%. All ten that measure over 300 µΩ cm came out at 0.4 to 0.7 of that. Only one of the 93 held nitrogen, and none was a boride or phosphide of an early transition metal.", "at_300_k_microohm_cm": 135.0, "at_other_broadenings_microohm_cm": {"0.05 eV": 138.0, "0.2 eV": 136.0, "0.4 eV": 137.0}, "notes_on_the_results": {"cautions": ["Among the checked alloys that were calculated at 100 to 200 µΩ cm, one constant did as well as this method (22%), so a small difference from another such alloy may not be real."]}}, "density_of_states": {"method": "Our sums over the same levels, in r²SCAN without spin, by our plane-wave PAW DFT code, each broadened by exp(−x²/s²) with s = 0.15 eV, and counting both spins.", "known_error": "It wasn't checked against measurements. A measured Sommerfeld coefficient is larger than the bare one, by the electrons' coupling to vibrations and spins.", "at_the_fermi_level_per_ev_and_atom": 0.78}, "run_times": ["r²SCAN ground state and Kubo–Greenwood sums in our DFT code (98 atoms): 167 s on 16 vCPUs (AMD EPYC)."]}